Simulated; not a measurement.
{"formula": "AgPd(BF4)F2", "space_group": "P1", "property": "electronic permittivity and Born charges", "method": {"name": "HSE06 perturbation theory, with the ions held, on the structure from r²SCAN", "program": "dft", "known_error": "In our tests of HSE06 on 19 crystals without moments, the electronic permittivity was typically 2% from the measured one, and at worst 35% too low."}, "notes": ["The indices and the reflectance, at normal incidence, hold well below the gap and above the vibrations, and the polarisability is by Clausius and Mossotti's relation. A single permittivity is a mean over directions, and the single index and the reflectance follow from the mean electronic permittivity. The principal indices are listed lowest first, and the birefringence is their spread.", "Tensors have x along a and y in the plane of a and b, and a Born tensor is that of the atom at its site's listed position, with a row for each direction of the field. An element's sites are numbered in the structure's order.", "The structure's stability wasn't tested in HSE06.", "The remaining notes are on the crystal's structure and ground state.", "r²SCAN puts Cu's and Ag's filled d levels too high, so such a compound's gap is typically 1 to 2 eV too narrow, and can close."], "caution": "Some of these results are doubtful; see the notes after them.", "values": {"electronic_permittivity": 2.46, "refractive_index": 1.57, "principal_refractive_indices": [1.493, 1.567, 1.64], "birefringence": 0.147, "reflectance_below_the_gap": 0.049, "electronic_polarisability_Å3_per_formula_unit": 9.77, "electronic_permittivity_tensor": [[2.25, 0.02, 0.06], [0.02, 2.63, -0.11], [0.06, -0.11, 2.5]], "born_charges_e": [{"site": "Ag", "mean": 1.31, "tensor": [[1.48, 0.03, -0.06], [0.03, 1.17, -0.01], [-0.09, -0.1, 1.26]]}, {"site": "Pd", "mean": 1.75, "tensor": [[0.74, 0.21, 0.26], [0.22, 2.46, 0.29], [0.19, -0.01, 2.05]]}, {"site": "B", "mean": 2.55, "tensor": [[2.35, 0.08, 0.04], [0.28, 2.51, -0.38], [0.1, 0.38, 2.81]]}, {"site": "F1", "mean": -0.92, "tensor": [[-0.9, 0.31, 0.16], [0.33, -0.98, -0.03], [0.23, -0.19, -0.86]]}, {"site": "F2", "mean": -0.81, "tensor": [[-0.5, 0.04, -0.01], [0.03, -1.43, 0.31], [-0.01, 0.2, -0.5]]}, {"site": "F3", "mean": -0.9, "tensor": [[-0.99, -0.04, -0.08], [-0.11, -0.68, -0.74], [-0.06, -0.25, -1.04]]}, {"site": "F4", "mean": -1.01, "tensor": [[-0.68, -0.46, -0.33], [-0.44, -1.15, -0.27], [-0.37, -0.59, -1.2]]}, {"site": "F5", "mean": -1.0, "tensor": [[-0.71, -0.13, 0.36], [-0.28, -1.09, 0.6], [0.45, 0.47, -1.21]]}, {"site": "F6", "mean": -0.98, "tensor": [[-0.81, -0.04, -0.34], [-0.06, -0.82, 0.23], [-0.45, 0.1, -1.32]]}]}, "structure": {"cell": {"a": 4.381, "b": 4.688, "c": 6.905, "alpha": 87.29, "beta": 93.88, "gamma": 62.57}, "sites": [["Ag", "1a", 0, 0, 0], ["Pd", "1a", 0.5216, 0.1862, 0.3674], ["B", "1a", 0.6114, 0.6376, 0.6684], ["F", "1a", 0.2911, 0.8896, 0.6847], ["F", "1a", 0.2825, 0.6218, 0.2553], ["F", "1a", 0.4837, 0.0568, 0.1065], ["F", "1a", 0.5786, 0.3498, 0.6366], ["F", "1a", 0.7556, 0.7083, 0.5055], ["F", "1a", 0.8362, 0.5664, 0.8345]], "relaxed_in": "r²SCAN", "starting_structure": "a calculated one from the Alexandria database"}, "ground_state": {"method": "r²SCAN", "program": "dft", "energy_above_hull_meV_per_atom": 115, "magnetic_order": "none"}, "notes_on_the_results": {"notes": ["Where the gap without exact exchange is narrow or closed, as it is here, HSE06's electronic permittivity can be far off.", "The remaining notes are on the crystal's structure and ground state.", "The crystal's relaxation moved far from the starting structure."]}, "run_times": {"this_property": ["HSE06 single point (9 atoms, 75 k-points): 32 s on 16 vCPUs (Intel Xeon).", "HSE06 DFPT permittivity and Born charges with their ground state (9 atoms, 75 k-points, further k-points of its own for the field's response): 93 s on 16 vCPUs (Intel Xeon).", "Together these used 33 vCPU-minutes."]}}